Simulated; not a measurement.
{"formula": "NaLi4AuO4", "space_group": "C2/m", "property": "electric field gradients and quadrupole couplings", "method": {"name": "r²SCAN", "program": "dft", "known_error": "These runs use's own PAW data, which differ from the ground state's."}, "notes": ["The gradients are for atoms at rest. Vzz is the tensor's principal value of largest size. A coupling is the size of eQVzz/h, for the isotope's tabulated quadrupole moment Q (Stone, IAEA, INDC(NDS)-0833, 2021). A site's number counts its element's sites in the structure's order.", "Spin–orbit coupling is left out, which can move the gradients at and beside Au. In our tests it moved some heavy elements' by next to nothing, and Bi's in Bi₂Se₃ by over half.", "The remaining notes are on the crystal's structure and ground state.", "In our tests on compounds of Rh, Ir, Pd, Pt or Au with oxygen or a halogen, the gap in r²SCAN was typically 30 to 50% narrower than HSE06's, which may itself be too wide."], "values": {"sites": {"Na": {"Vzz_1e21_V_per_m2": 4.17, "asymmetry": 0.31, "isotope": "23Na", "quadrupole_coupling_size_MHz": 10.5, "highest_NQR_line_MHz": 5.33}, "Li1": {"Vzz_1e21_V_per_m2": -0.25, "asymmetry": 0.33, "isotope": "7Li", "quadrupole_coupling_size_MHz": 0.244, "highest_NQR_line_MHz": 0.124}, "Li2": {"Vzz_1e21_V_per_m2": -0.145, "asymmetry": 0.01, "isotope": "7Li", "quadrupole_coupling_size_MHz": 0.14, "highest_NQR_line_MHz": 0.07}, "Au": {"Vzz_1e21_V_per_m2": 18.3, "asymmetry": 0.19, "Vzz_axis": "at 90° to its shortest bond (to O)", "isotope": "197Au", "quadrupole_coupling_size_MHz": 242, "highest_NQR_line_MHz": 122}, "O": {"Vzz_1e21_V_per_m2": 14.4, "asymmetry": 0.18, "isotope": "17O", "quadrupole_coupling_size_MHz": 8.92, "highest_NQR_line_MHz": 2.66}}}, "structure": {"cell": {"a": 4.748, "b": 9.73, "c": 4.748, "beta": 99.46}, "sites": [["Na", "2a", 0, 0, 0], ["Li", "4g", 0, 0.2785, 0], ["Li", "4h", 0, 0.2132, 0.5], ["Au", "2d", 0, 0.5, 0.5], ["O", "8j", 0.2236, 0.349, 0.7356]], "relaxed_in": "r²SCAN", "starting_structure": "a calculated one, made by putting other elements into a structure from the Materials Project or the Crystallography Open Database and relaxing it with the learned potential PET-OMat"}, "ground_state": {"method": "r²SCAN", "program": "dft", "energy_above_hull_meV_per_atom": 3, "magnetic_order": "none"}, "notes_on_the_results": {"notes": ["By Löwdin's projections in the DFT code, Au's d orbitals hold 9.04 electrons, and dxy + dx²−y² − (dxz + dyz)/2 − dz² is −0.64, with z along the axis of Vzz. These counts move charge from anions to cations, so they compare only between sites with like neighbours, and to about 0.03 electron. A positive imbalance makes Vzz more positive, but uneven p orbitals, which aren't counted, often outweigh it.", "The gradient at Au is less sure than the known error says. Those of linear gold(I) were 11 to 38% too small, and those of square-planar gold(III) up to 1.9 mm/s off, most of all where the measured one is near zero."]}, "run_times": {"this_property": ["r²SCAN single point with electric field gradients (10 atoms, 360 k-points): 24 s on 4 vCPUs (Intel Xeon).", "r²SCAN single point (10 atoms, 360 k-points): 18 s on 4 vCPUs (Intel Xeon).", "Together these used 2.8 vCPU-minutes."]}}